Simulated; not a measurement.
{"formula": "Li4FeWTe2O12", "space_group": "P1", "property": "relaxed structure and formation energy", "method": {"name": "r²SCAN+U (U = 2.5 eV on Fe and 3 eV on W)", "program": "dft", "known_error": "On oxides and halides with a U in our tests, it missed measured formation enthalpies by 0.03 eV per atom and volumes by 1% on average. Its competing phases and elements may have used any of our builds. Put on one zero, their energies agreed within 0.13 meV per atom in nine of ten, but about one magnetic run in fifty ended in another state."}, "notes": ["A learned potential took the relaxation's first steps, and DFT finished it. No distortion of lower symmetry was looked for, except any that an order of spins or orbitals brings, so the crystal may be unstable against one.", "The values with spin–orbit coupling rest on a further run, with no atom moved and the spins started along c. All the others leave it out.", "The hull is built from a list of measured and predicted phases of these elements, in the same method. Most of those were relaxed by a learned potential and then loosely by DFT, which in a few left the potential's cell as it was.", "The energies of the metals with a U, and of O₂, F₂ and Cl₂, each have a shift that is fitted to measured formation enthalpies.", "A label such as Li1 counts that element's sites, in the structure's order.", "The formation energy isn't corrected for spin–orbit coupling.", "The gap in r²SCAN+U may be too narrow, but a U on Mo or W can also open a gap in a crystal that is really a metal.", "The magnetic orders were compared without spin–orbit coupling, which is strong on W, and can change which is lowest.", "r²SCAN+U can choose the wrong magnetic order, or give one to a crystal that really has none."], "caution": "Some of these results are doubtful; see the notes after them.", "structure": {"cell": {"a": 5.089, "b": 5.376, "c": 7.392, "alpha": 85.28, "beta": 89.96, "gamma": 89.69}, "sites": [["Li", "1a", 0, 0, 0], ["Li", "1a", 0.0051, 0.0257, 0.5337], ["Li", "1a", 0.5009, 0.3673, 0.9458], ["Li", "1a", 0.5087, 0.4736, 0.521], ["Fe", "1a", 0.0039, 0.4408, 0.7284], ["W", "1a", 0.5055, 0.916, 0.233], ["Te", "1a", 0.0053, 0.4232, 0.2273], ["Te", "1a", 0.5001, 0.9195, 0.731], ["O", "1a", 0.1271, 0.4015, 0.9857], ["O", "1a", 0.1825, 0.0997, 0.2922], ["O", "1a", 0.2017, 0.7427, 0.6564], ["O", "1a", 0.3152, 0.2219, 0.6671], ["O", "1a", 0.3258, 0.5949, 0.2868], ["O", "1a", 0.3775, 0.923, 0.9814], ["O", "1a", 0.6312, 0.9163, 0.4756], ["O", "1a", 0.6702, 0.6061, 0.7792], ["O", "1a", 0.6984, 0.2302, 0.1605], ["O", "1a", 0.8044, 0.0996, 0.7849], ["O", "1a", 0.8254, 0.7347, 0.1575], ["O", "1a", 0.8797, 0.4058, 0.4686]], "relaxed_in": "r²SCAN+U (U = 2.5 eV on Fe and 3 eV on W)", "before_relaxation": {"source": "a calculated one from the Alexandria database", "space_group": "P1", "cell": {"a": 5.2, "b": 5.508, "c": 7.521, "alpha": 85.49, "beta": 89.89, "gamma": 90}, "sites": [["Li", "1a", 0, 0, 0], ["Li", "1a", 0.0055, 0.0201, 0.5407], ["Li", "1a", 0.494, 0.3534, 0.939], ["Li", "1a", 0.5103, 0.4651, 0.5311], ["Fe", "1a", 0.0011, 0.4336, 0.7311], ["W", "1a", 0.5028, 0.9136, 0.2369], ["Te", "1a", 0.0029, 0.4266, 0.2302], ["Te", "1a", 0.4982, 0.9096, 0.7347], ["O", "1a", 0.1199, 0.3912, 0.9822], ["O", "1a", 0.1971, 0.0817, 0.2945], ["O", "1a", 0.2032, 0.7329, 0.6594], ["O", "1a", 0.3136, 0.2087, 0.6719], ["O", "1a", 0.3395, 0.598, 0.2944], ["O", "1a", 0.3732, 0.9122, 0.9857], ["O", "1a", 0.6343, 0.9099, 0.4784], ["O", "1a", 0.6684, 0.6005, 0.7817], ["O", "1a", 0.6834, 0.2144, 0.1619], ["O", "1a", 0.7983, 0.0927, 0.7882], ["O", "1a", 0.817, 0.7411, 0.1623], ["O", "1a", 0.8831, 0.3959, 0.4793]]}}, "values": {"formation_energy_eV_per_atom": -1.807, "energy_above_hull_meV_per_atom": 66, "band_gap_eV": 1.04, "density_g_per_cm3": 5.89, "volume_Å3_per_atom": 10.08, "magnetic_order": "antiferromagnetic", "kind_of_order_is_decided_in_this_method": true, "net_moment_μB_per_formula_unit": 0.0, "band_gap_with_spin_orbit_eV": 1.05, "dimensions_of_bonding": 3, "is_polar": true, "nearest_neighbours_Å": {"Te–O": 1.89, "W–O": 1.9, "Li–O": 1.91, "Fe–O": 1.95}, "neighbours": {"Li1": "6 O (3 at 1.91 to 1.98 and 3 at 2.25 to 2.45 Å) [LiO₆ octahedron, uneven bonds, angles 69 to 120°]", "Li2": "6 O at 1.97 to 2.18 Å [LiO₆ octahedron, uneven bonds, angles 79 to 110°]", "Li3": "6 O (3 at 1.91 to 1.97 and 3 at 2.45 to 2.48 Å) [LiO₆ octahedron, uneven bonds, angles 66 to 118°]", "Li4": "6 O at 1.93 to 2.46 Å [LiO₆ octahedron, uneven bonds, angles 67 to 118°]", "Fe": "6 O at 1.95 to 2.11 Å [FeO₆ octahedron, angles 84 to 97°]", "W": "6 O at 1.90 to 2.00 Å [WO₆ octahedron]", "Te1 and Te2": "6 O at 1.89 to 2.00 Å [TeO₆ octahedron, angles 87 to 94°]", "O1, O3 and O8": "1 Te at 1.90 Å, 2 Li (1 at 1.91 to 1.97 and 1 at 2.25 to 2.40 Å) and 1 Fe at 1.95 to 2.00 Å", "O2, O6, O7 and O9": "1 Te at 1.95 to 2.00 Å, 1 W at 1.90 to 1.99 Å and 2 Li (1 at 1.97 to 2.05 and 1 at 2.35 to 2.47 Å)", "O4 and O10": "1 Te at 1.89 to 1.90 Å, 3 Li (1 at 1.91 to 1.93, 1 at 2.18 and 1 at 2.45 to 2.48 Å) and 1 Fe at 2.04 to 2.11 Å", "O5 and O11": "1 Te at 1.94 to 1.95 Å, 1 W at 1.97 to 2.00 Å and 1 Li at 1.98 to 2.02 Å", "O12": "1 Te at 1.89 Å, 2 Li at 1.97 and 2.15 Å and 1 Fe at 2.05 Å"}, "shortest_distances_of_other_pairs_Å": {"Li–Fe": 2.75, "Li–W": 3.06, "Li–Li": 3.15}, "lowest_mixture_of_other_formulas": [{"formula": "Li2TeO4", "space_group": "P4_122", "share_of_atoms": 0.35, "formation_energy_eV_per_atom": -1.764, "structure_is_from": "the Materials Project"}, {"formula": "Li2WO3(TeO3)", "space_group": "P2_1/c", "share_of_atoms": 0.25, "formation_energy_eV_per_atom": -2.008, "structure_is_from": "the Materials Project"}, {"formula": "Fe2TeO6", "space_group": "P4_2/mnm", "share_of_atoms": 0.225, "formation_energy_eV_per_atom": -1.507, "structure_is_from": "the Materials Project"}, {"formula": "Li2WO4", "space_group": "I4_1/amd", "share_of_atoms": 0.175, "formation_energy_eV_per_atom": -2.369, "structure_is_from": "the Materials Project"}], "energy_above_that_mixture_meV_per_atom": 66}, "notes_on_the_results": {"notes": ["Through its 6 O, each Li shares faces with 0 to 1 Fe and 0 to 1 Te, edges with 0 to 3 Li, 0 to 2 Fe, 0 to 2 W and 0 to 3 Te, and corners with 2 to 8 Li (Li–O–Li 114 to 149°), 0 to 1 Fe, 0 to 2 W and 0 to 3 Te. Through its 6 O, Fe shares a face with 1 Li, edges with 5 Li, and corners with 1 Li and 6 Te. Through its 6 O, W shares edges with 4 Li, and corners with 2 Li and 6 Te. Through its 6 O, Te1 shares a face with 1 Li, an edge with 1 Li, and corners with 5 Li, 2 Fe and 4 W. Through its 6 O, Te2 shares faces with 2 Li, edges with 2 Li, and corners with 4 Li, 4 Fe and 2 W.", "The formation energy is relative to bcc Li, Fe's fitted energy, W's fitted energy, trigonal Te and O₂'s fitted energy.", "Another structure of this formula, one from the Materials Project in space group P1 too, with much the same sites but 2% larger in volume, lies 9 meV per atom above the crystal.", "Against the structure on which the magnetic orders were first compared, the lowest one's relaxation shifts atoms by up to 0.08 Å.", "Occupations of the d shells' natural orbitals, out of 1 for each spin, with U = 2.5 eV on Fe and 3 eV on W: Fe, majority 1.00 × 3, 0.99 × 2 and minority 0.24, 0.23, 0.11, 0.09 × 2; W, majority 0.93, 0.37, 0.36, 0.30, 0.28 and minority 0.36, 0.35, 0.27, 0.25, 0.21.", "The electrons with a U may settle in several states, and this is the lowest that a search found in this cell.", "Whether the band gap is direct is left open, since the calculated cell, of 40 atoms, is nearly 4 copies of a smaller one, whose bands it folds together."]}, "run_times": {"relaxation_and_ground_state": ["The learned potential PET-OMat, first guess at the structure, which DFT may not use (20 atoms): 15 s on 4 vCPUs (AMD EPYC).", "r²SCAN+U single point, 32 runs (spin-polarised): from 9 s (20 atoms, 64 k-points, light settings) to 3.5 min (40 atoms, 108 k-points) on 16 vCPUs, summing to 23 min.", "r²SCAN+U single point (20 atoms, 60 k-points, light settings): 34 s on 4 vCPUs (Intel Xeon).", "r²SCAN+U search for the lowest filling of the orbitals, 2 runs (spin-polarised, light settings): 2.8 min (40 atoms, 8 k-points) and 5.3 min (20 atoms, 18 k-points) on 4 vCPUs (Intel Xeon).", "r²SCAN+U relaxation, 5 runs: from 30 s (20 atoms, 90 k-points, 9 steps) to 3.4 min (20 atoms, 192 k-points, spin-polarised, 12 steps) on 16 vCPUs (Intel Xeon), summing to 11 min.", "r²SCAN+U single point with band energies, 3 runs (40 atoms, spin-polarised): from 16 s (16 k-points, bands at 11 k-points) to 3.9 min (108 k-points, bands at 70 k-points) on 16 vCPUs, summing to 6.4 min.", "r²SCAN+U+SOC single point with band energies (40 atoms, 16 k-points, bands at 11 k-points): 54 s on 16 vCPUs (AMD EPYC).", "Together these used 12 vCPU-hours."]}}